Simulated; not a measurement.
{"formula": "SrZr4(AsO4)6", "space_group": "R-3", "property": "surface energy and band edges", "of": {"face": "(0 1 -1 2)", "terminations": ["SrO (out of SrO2), with O at 0.16 Å beneath it as cut", "O (out of SrO2), with O at 0.17 Å beneath it as cut"]}, "method": {"name": "r²SCAN on a slab", "program": "dft"}, "notes": ["The cut shares one plane's atoms unevenly between the two sides, and a face that ends in a whole plane can have very different values.", "The cut breaks 4.7 Zr–O (2.05 to 2.15 Å) and 3.5 Sr–O (2.60 Å) bonds per nm², for the two new faces together.", "The slab's two sides differ, so its energy and stress are their means, and any pair of numbers is in the order of the terminations.", "The slab is bare and stoichiometric. A learned potential (PET-OMat) chose its cut.", "The remaining notes are on the crystal's structure and ground state.", "The gap in r²SCAN is typically 20 to 30% too narrow, by our tests."], "caution": "Some of these results are doubtful; see the notes after them.", "values": {"mean_surface_energy_J_per_m2": null, "ionisation_energy_eV": null, "electron_affinity_eV": null}, "structure": {"cell": {"a": 8.992, "c": 24.056}, "sites": [["Sr", "3a", 0, 0, 0], ["Zr", "6c", 0, 0, 0.1469], ["Zr", "6c", 0, 0, 0.3561], ["As", "18f", 0.0073, 0.287, 0.7477], ["O", "18f", 0.0131, 0.1811, 0.0862], ["O", "18f", 0.0019, 0.8111, 0.192], ["O", "18f", 0.0727, 0.2191, 0.4016], ["O", "18f", 0.0805, 0.216, 0.696]], "relaxed_in": "r²SCAN", "starting_structure": "a calculated one from the Materials Project", "slab": {"atoms": 105, "thickness_A": 19.6, "surface_cell": {"a": 8.99, "b": 9.55, "gamma": 90.0}}}, "ground_state": {"method": "r²SCAN", "program": "dft", "energy_above_hull_meV_per_atom": 0, "magnetic_order": "none"}, "notes_on_the_results": {"notes": ["As cut, the slab has an electric field inside, from a polar cut or from charge that passes between its sides, and it wasn't relaxed. Another termination of this face needn't have one. Such a field tilts a slab's levels, and makes its energy depend on its thickness. So its figures are unreliable, and none is given as a value."], "on_the_method": {"known_error": "None applies, since it gives no value."}}, "run_times": {"this_property": ["The learned potential PET-OMat, first guess at the structure, which DFT may not use (35 atoms): 14 s on 4 vCPUs (AMD EPYC).", "The learned potential PET-OMat, screening and relaxations of candidate slabs, 4 runs: from 2.2 min (at most 128 atoms, 1 face) to 19 min (at most 128 atoms, 9 faces) on 16 vCPUs (AMD EPYC), summing to 43 min.", "r²SCAN relaxation in a fixed cell, 6 runs (4 k-points, cell with vacuum): from 23 s (70 atoms, 7 steps) to 2.8 min (105 atoms, 16 steps) on 16 vCPUs (AMD EPYC), summing to 8.9 min.", "r²SCAN single point, 16 runs: from 12 s (35 atoms, 36 k-points) to 8.8 min (105 atoms, 42 k-points, cell with vacuum) on 16 vCPUs, summing to 29 min.", "r²SCAN single point (35 atoms, 3×3×3 k-mesh): 15 s on 4 vCPUs (AMD EPYC).", "r²SCAN single point with band energies, 3 runs (cell with vacuum): from 63 s (105 atoms, 9 k-points, bands at 8 k-points) to 5.4 min (175 atoms, 6 k-points, bands at 17 k-points) on 16 vCPUs (AMD EPYC), summing to 11 min.", "r²SCAN single point with band energies (35 atoms, 16 k-points, bands at 1 k-point): 16 s on 4 vCPUs (AMD EPYC).", "HSE06 single point with band energies (35 atoms, 16 k-points, bands at 2 k-points): 48 s on 16 vCPUs (AMD EPYC).", "HSE06 single point, 3 runs (cell with vacuum): from 57 s to 2.4 min (both of those: 70 atoms, 4 k-points) on 16 vCPUs (AMD EPYC), summing to 5.5 min.", "Together these used 26 vCPU-hours.", "These runs were for 5 cuts of its faces together."]}}